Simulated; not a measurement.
{"formula": "C3H5NO2SZn", "space_group": "P2_12_12_1", "property": "orbital make-up of the electronic states", "method": {"name": "r²SCAN+rVV10, with Löwdin's projections of the states", "program": "our DFT code", "known_error": "In our tests on 61 crystals, our DFT code and VASP agreed within 0.05 eV on a centre and 1 point on a share nine times in ten, but another choice of orbitals often changes a share by 10 to 60% of itself, and typically moves a centre by 0.1 eV, or by 0.3 for an early metal's d and 0.7 for a metal's p."}, "notes": ["Our DFT code projects the states on free atoms' orbitals, made orthogonal by Löwdin's method, and our own script averages over energy, so counts and shares are approximate.", "A shell's centre is the mean energy of the middle 80% of its filled states, over all its element's atoms, and its marks are the means around their 10% and 90% points. Its count includes its share of the bonds, so a formally empty shell has one too.", "What a shell has below the lowest energy that is counted, as in the 2s bands of N, O and F, is left out, so its count can be short.", "In our tests against measurement (in arXiv:1505.05245 and arXiv:2007.11150), r²SCAN put the d states of Zn and Cd 1.6 to 3.2 eV too high.", "Energies are from the valence-band top, and states are counted down to −12 eV, or −17 for Zn 3d. A shell may have gaps between its marks, so its centre is a mean and needn't be a level. Weight in a distant band can pull a mark far out, and the centre too.", "The shares of the highest filled and the lowest empty state are means over any states that are degenerate with them. Those within 0.3 eV can differ, since a flatter band nearby can outweigh that state.", "The rest of the states lies in shells that aren't named, such as most elements' outer s, or in no orbital, as between the atoms. Most metals' empty p shells aren't projected on, so their neighbours' counts and shares take in part of that weight.", "The remaining notes are on the crystal's structure and ground state.", "The gap in r²SCAN+rVV10 is typically 20 to 30% too narrow, by our tests."], "structure": {"cell": {"a": 5.931, "b": 8.739, "c": 9.35}, "sites": [["N", "4a", 0.1788, 0.2069, 0.24], ["H", "4a", 0.0204, 0.2256, 0.2774], ["H", "4a", 0.1342, 0.3672, 0.7242], ["H", "4a", 0.1936, 0.1933, 0.6341], ["H", "4a", 0.162, 0.8231, 0.9396], ["H", "4a", 0.1891, 0.0916, 0.2251], ["Zn", "4a", 0.2295, 0.3221, 0.0505], ["C", "4a", 0.0815, 0.2487, 0.7105], ["C", "4a", 0.1582, 0.7439, 0.8486], ["C", "4a", 0.2277, 0.5861, 0.9028], ["O", "4a", 0.0966, 0.5228, 0.9941], ["O", "4a", 0.094, 0.4706, 0.358], ["S", "4a", 0.1083, 0.1454, 0.88]], "relaxed_in": "r²SCAN+rVV10", "starting_structure": "a measured one from the Crystallography Open Database"}, "values": {"filled_shells": {"N 2p": {"electrons_per_atom": 4.1, "centre_eV": -5.46, "lower_mark_eV": -8.3, "upper_mark_eV": -1.5}, "H 1s": {"electrons_per_atom": 0.6, "centre_eV": -5.83, "lower_mark_eV": -9.2, "upper_mark_eV": -2.1}, "Zn 3d": {"electrons_per_atom": 10.0, "centre_eV": -5.11, "lower_mark_eV": -5.9, "upper_mark_eV": -3.9}, "C 2p": {"electrons_per_atom": 2.4, "centre_eV": -5.43, "lower_mark_eV": -8.8, "upper_mark_eV": -2.3}, "O 2p": {"electrons_per_atom": 4.7, "centre_eV": -3.33, "lower_mark_eV": -7.2, "upper_mark_eV": -0.8}, "S 3p": {"electrons_per_atom": 4.6, "centre_eV": -1.82, "lower_mark_eV": -5.5, "upper_mark_eV": -0.2}}, "shares_within_0.3_eV_of_the_valence_band_top_percent": {"S 3p": 60, "O 2p": 15, "Zn 3d": 7, "N 2p": 7, "C 2p": 4, "H 1s": 3, "the rest": 4}, "shares_within_0.3_eV_of_the_conduction_band_bottom_percent": {"C 2p": 39, "O 2p": 24, "H 1s": 10, "S 3p": 4, "N 2p": 1, "the rest": 22}, "shares_of_the_highest_filled_state_percent": {"S 3p": 68, "O 2p": 12, "Zn 3d": 7, "N 2p": 4, "C 2p": 3, "H 1s": 3, "the rest": 3}, "shares_of_the_lowest_empty_state_percent": {"C 2p": 26, "O 2p": 19, "H 1s": 13, "S 3p": 5, "N 2p": 1, "the rest": 36}}, "ground_state": {"method": "r²SCAN+rVV10", "program": "our DFT code", "energy_above_hull_meV_per_atom": 161, "magnetic_order": "none"}, "run_times": {"this_property": ["Our DFT code, r²SCAN+rVV10 single point with density of states (52 atoms, 45 k-points, 420-point k-mesh for the density of states): 1.9 min on 16 vCPUs (AMD EPYC)."]}}